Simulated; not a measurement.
{"formula": "KRhHF6", "space_group": "P1", "property": "effective masses", "method": {"name": "r²SCAN without spin–orbit coupling or phonons, as the bare bands' conductivity masses, averaged over each edge's carriers at 300 K", "program": "The DFT code and BoltzTraP2 26.3.1"}, "notes": ["A carrier's mass is the harmonic mean over directions.", "The distance to the next band is the least at one k-point, among the states within 0.1 eV of the edge.", "A density-of-states mass is that of one band with both spins which would hold as many carriers.", "The moments are held in their order, which a real crystal may have lost at 300 K. Another order, even of nearly the same energy, can halve or double a heavy mass.", "Values are capped at 50 mₑ. A heavier mass is only rough, and the interpolation's noise can make it far too light.", "Coordinates of k are in the reciprocal axes of the conventional cell.", "The remaining notes are on the crystal's structure and ground state.", "r²SCAN can choose the wrong magnetic order, or give one to a crystal that really has none."], "caution": "Some of these results are doubtful; see the notes after them.", "values": {"electron_mass_mₑ": "over 50", "electron_masses_by_direction_mₑ": {"at 13° from a": 49, "at 18° from [01−1]": "over 50", "at 14° from [011]": "over 50"}, "electron_density_of_states_mass_mₑ": 19, "effective_density_of_conduction_states_at_300_K_per_cm3": 2.1e+21, "conduction_bottom_at": "zone-boundary point k = (0.5, 0, 0.5)", "distance_to_the_next_conduction_band_of_its_spin_eV": 2.04, "distance_to_the_conduction_bottom_of_the_other_spin_eV": 1.73, "hole_mass_mₑ": "over 50", "hole_masses_by_direction_mₑ": {"at 17° from a": 31, "at 18° from [11−1]": "over 50", "at 13° from [011]": "over 50"}, "hole_density_of_states_mass_mₑ": 20, "effective_density_of_valence_states_at_300_K_per_cm3": 2.3e+21, "valence_top_at": "near k = (−0.45, 0.12, 0.22)", "distance_to_the_next_valence_band_of_its_spin_eV": 0.18, "distance_to_the_valence_top_of_the_other_spin_eV": 0.29}, "structure": {"cell": {"a": 4.731, "b": 5.086, "c": 5.281, "alpha": 78.22, "beta": 81.67, "gamma": 96.01}, "sites": [["K", "1a", 0, 0, 0], ["Rh", "1a", 0.5043, 0.542, 0.5454], ["H", "1a", 0.014, 0.3671, 0.3908], ["F", "1a", 0.197, 0.6168, 0.7793], ["F", "1a", 0.2165, 0.2659, 0.4701], ["F", "1a", 0.4219, 0.7782, 0.248], ["F", "1a", 0.5737, 0.2777, 0.8267], ["F", "1a", 0.756, 0.8236, 0.5984], ["F", "1a", 0.8404, 0.446, 0.3019]], "relaxed_in": "r²SCAN", "starting_structure": "a calculated one from the Alexandria database"}, "ground_state": {"method": "r²SCAN", "program": "dft", "energy_above_hull_meV_per_atom": 29, "magnetic_order": "ferromagnetic", "kind_of_order_is_decided_in_this_method": false}, "notes_on_the_results": {"notes": ["Electrons, whose edge lies at the zone-boundary point k = (0.5, 0, 0.5): 49.0 mₑ at 13° from a, 110 at 18° from [01−1] and 190 at 14° from [011], with a harmonic mean of 85. Their density-of-states mass, that of one band with both spins which would hold as many carriers as all their valleys do, is 18.9 mₑ. At the edge's own wavevector, the next band of its spin lies 2.25 eV higher. Among the states within 0.1 eV of the edge, that vertical distance falls to about 2.04 eV. The other spin's edge lies about 1.73 eV higher.", "Holes, whose edge lies at a point near k = (−0.45, 0.12, 0.22): 30.6 mₑ at 17° from a, 74 at 18° from [11−1] and 140 at 13° from [011], with a harmonic mean of 57. Their density-of-states mass, that of one band with both spins which would hold as many carriers as all their valleys do, is 20.4 mₑ. At the edge's own wavevector, the next band of its spin lies 0.26 eV lower. Among the states within 0.1 eV of the edge, that vertical distance falls to about 0.18 eV. The other spin's edge lies about 0.29 eV lower.", "HSE06 puts the valence top at zone-boundary point k = (0.5, 0, 0), so the holes' masses may differ from these.", "The gap of these bands, 0.58 eV, is well under HSE06's, 2.37, so their edges may be other states than the real ones, or have other shapes.", "The remaining notes are on the crystal's structure and ground state.", "The crystal's relaxation moved far from the starting structure.", "The magnetic order is undecided, since the lowest states are too close to rank with confidence.", "Without a U, the gap in r²SCAN of a compound with moments on an open d shell can be several times too narrow.", "The ground state leaves out spin–orbit coupling, which is strong on Rh, and can change or remove the moments, and with them the order and any gap."], "on_the_method": {"known_error": "We have no test on magnets or on bands as narrow as its electrons' and holes', whose masses depend strongly on the functional, and whose real carriers often hop as small polarons."}}, "run_times": {"this_property": ["r²SCAN single point with band energies, 5 runs (9 atoms, 336 k-points, spin-polarised): from 12 s (bands at 1 k-point) to 56 s (bands at 320 k-points) on 16 vCPUs, summing to 3.1 min.", "BoltzTraP2, band interpolation and Boltzmann transport (9 atoms, 4 bands, 242 irreducible k-points): 6 s on 4 vCPUs (Intel Xeon).", "Together these used 50 vCPU-minutes."]}}